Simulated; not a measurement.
{"formula": "MgIr4Si6", "space_group": "I-42m", "property": "relaxed structure and formation energy", "method": {"name": "r²SCAN", "program": "our DFT code", "known_error": "On alloys and other crystals with few anions or none in our tests, it missed measured formation enthalpies by 0.05 eV per atom and volumes by 1.5% on average. Its competing phases and elements may have used any of our builds. Put on one zero, their energies agreed within 0.13 meV per atom in nine of ten, but about one magnetic run in fifty ended in another state."}, "notes": ["A learned potential took the relaxation's first steps, and DFT finished it. No distortion of lower symmetry was looked for, except any that an order of spins or orbitals brings, so the crystal may be unstable against one.", "The values with spin–orbit coupling rest on a further run, with no atom moved. All the others leave it out. In our tests on six compounds, our DFT code and VASP differed by 0.01 eV per atom on average in the coupling's effect on the formation energy.", "The hull is built from a list of measured and predicted phases of these elements, in the same method. Most of those were relaxed by a learned potential and then loosely by DFT, which in a few left the potential's cell as it was.", "In our tests the cohesive energies of 22 transition metals missed by 0.4 eV per atom on average, and a compound carries its elements' errors in proportion.", "The states at the Fermi level are averaged over about 0.1 eV.", "A label such as Si1 counts that element's sites, in the structure's order.", "The formation energy is relative to hcp Mg, fcc Ir and diamond Si.", "Our list of phases has no other structure of this formula, so none was compared."], "values": {"formation_energy_eV_per_atom": -0.617, "energy_above_hull_meV_per_atom": 74, "cohesive_energy_eV_per_atom": 5.91, "band_gap_eV": 0.0, "states_at_fermi_level_per_eV_per_atom": 0.11, "unenhanced_sommerfeld_coefficient_mJ_per_K2_per_mol_of_atoms": 0.27, "density_g_per_cm3": 9.11, "volume_Å3_per_atom": 15.94, "magnetic_order": "none", "formation_energy_with_spin_orbit_eV_per_atom": -0.602, "band_gap_with_spin_orbit_eV": 0.0, "states_at_fermi_level_with_spin_orbit_per_eV_per_atom": 0.12, "dimensions_of_bonding": 3, "is_polar": false, "nearest_neighbours_Å": {"Ir–Si": 2.32, "Mg–Ir": 2.84}, "neighbours": {"Mg": "4 Ir at 2.84 Å and 8 Si (4 at 2.98 and 4 at 3.16 Å) [4 more Si at 3.54 Å]", "Ir": "6 Si at 2.32 to 2.53 Å, 1 Mg at 2.84 Å and 2 Ir at 2.84 Å", "Si1": "4 Ir at 2.41 Å, 4 Si at 2.97 Å and 2 Mg at 3.16 Å", "Si2": "4 Ir (1 at 2.32, 2 at 2.44 and 1 at 2.53 Å), 3 Si (1 at 2.79 and 2 at 2.97 Å) and 1 Mg at 2.98 Å [1 more Mg at 3.54 Å]"}, "lowest_mixture_of_other_formulas": [{"formula": "Ir3Si5", "space_group": "P2_1/c", "share_of_atoms": 0.727, "formation_energy_eV_per_atom": -0.666, "structure_is_from": "the Materials Project"}, {"formula": "MgIrSi", "space_group": "Pnma", "share_of_atoms": 0.273, "formation_energy_eV_per_atom": -0.757, "structure_is_from": "OQMD"}], "energy_above_that_mixture_meV_per_atom": 74}, "structure": {"cell": {"a": 6.312, "c": 8.802}, "sites": [["Mg", "2a", 0, 0, 0], ["Ir", "8i", 0.1925, 0.1925, 0.4161], ["Si", "4c", 0, 0.5, 0], ["Si", "8i", 0.1561, 0.1561, 0.7012]], "relaxed_in": "r²SCAN", "before_relaxation": {"source": "a guess, made by putting other elements into a known structure and scaling its cell", "space_group": "I-42m", "cell": {"a": 6.272, "c": 8.818}, "sites": [["Mg", "2a", 0, 0, 0], ["Ir", "8i", 0.1876, 0.1876, 0.4242], ["Si", "4c", 0, 0.5, 0], ["Si", "8i", 0.16, 0.16, 0.7072]]}}, "notes_on_the_results": {"notes": ["No lower state came from starting with parallel spins."]}, "run_times": {"relaxation_and_ground_state": ["The learned potential PET-MAD, first guess at the structure, which DFT may not use (11 atoms): 12 s on 4 vCPUs (AMD EPYC).", "Our DFT code, r²SCAN single point, 5 runs (11 atoms): from 9 s (192 k-points, light settings) to 19 s (8×8×8 k-mesh) on 4 vCPUs (AMD EPYC), summing to 68 s.", "Our DFT code, r²SCAN relaxation (11 atoms, 6×6×6 k-mesh, 6 steps): 10 s on 16 vCPUs (AMD EPYC).", "Our DFT code, r²SCAN single point with band energies (11 atoms, 7×7×7 k-mesh, bands at 114 k-points): 10 s on 16 vCPUs (AMD EPYC).", "Our DFT code, r²SCAN single point with density of states (11 atoms, 5×5×5 k-mesh, 10×10×10 k-mesh for the density of states): 15 s on 4 vCPUs (AMD EPYC).", "Our DFT code, r²SCAN+SOC single point with density of states (11 atoms, 5×5×5 k-mesh, 10×10×10 k-mesh for the density of states): 22 s on 16 vCPUs (AMD EPYC).", "Together these used 18 vCPU-minutes."]}}